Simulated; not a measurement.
{"formula": "Na2Mg2(SO4)3", "space_group": "C2/c", "property": "orbital make-up of the electronic states", "method": {"name": "r²SCAN, with Löwdin's projections of the states", "program": "our DFT code", "known_error": "In our tests on 61 crystals, our DFT code and VASP agreed within 0.05 eV on a centre and 1 point on a share nine times in ten, but another choice of orbitals often changes a share by 10 to 60% of itself, and typically moves a centre by 0.1 eV, or by 0.3 for an early metal's d and 0.7 for a metal's p."}, "notes": ["Our DFT code projects the states on free atoms' orbitals, made orthogonal by Löwdin's method, and our own script averages over energy, so counts and shares are approximate.", "A shell's centre is the mean energy of the middle 80% of its filled states, over all its element's atoms, and its marks are the means around their 10% and 90% points. Its count includes its share of the bonds, so a formally empty shell has one too.", "What a shell has below the lowest energy that is counted, as in the 2s bands of N, O and F, is left out, so its count can be short.", "Energies are from the valence-band top, and states are counted down to −12 eV. A shell may have gaps between its marks, so its centre is a mean and needn't be a level. Weight in a distant band can pull a mark far out, and the centre too.", "The shares of the highest filled and the lowest empty state are means over any states that are degenerate with them. Those within 0.3 eV can differ, since a flatter band nearby can outweigh that state.", "The remaining notes are on the crystal's structure and ground state.", "The gap in r²SCAN is typically 20 to 30% too narrow, by our tests."], "caution": "Some of these results are doubtful; see the notes after them.", "structure": {"cell": {"a": 15.098, "b": 8.657, "c": 8.779, "beta": 124.15}, "sites": [["Na", "4c", 0.25, 0.25, 0], ["Na", "4e", 0, 0.6026, 0.25], ["Mg", "8f", 0.1021, 0.2429, 0.5548], ["S", "4e", 0, 0.9507, 0.25], ["S", "8f", 0.1447, 0.3938, 0.237], ["O", "8f", 0.0505, 0.3424, 0.0571], ["O", "8f", 0.0563, 0.0445, 0.4166], ["O", "8f", 0.0798, 0.1525, 0.752], ["O", "8f", 0.1295, 0.3557, 0.3841], ["O", "8f", 0.1533, 0.4351, 0.7375], ["O", "8f", 0.2404, 0.3219, 0.2639]], "relaxed_in": "r²SCAN", "starting_structure": "a calculated one from the Materials Project"}, "values": {"filled_shells": {"S 3p": {"electrons_per_atom": 1.2, "centre_eV": -6.22, "lower_mark_eV": -7.0, "upper_mark_eV": -3.8}, "O 2p": {"electrons_per_atom": 5.0, "centre_eV": -2.91, "lower_mark_eV": -7.0, "upper_mark_eV": -0.4}}, "shares_within_0.3_eV_of_the_valence_band_top_percent": {"O 2p": 99, "the rest": 1}, "shares_within_0.3_eV_of_the_conduction_band_bottom_percent": {"O 2p": 2, "the rest": 97}, "shares_of_the_highest_filled_state_percent": {"O 2p": 99, "the rest": 1}, "shares_of_the_lowest_empty_state_percent": {"O 2p": 1, "the rest": 99}}, "ground_state": {"method": "r²SCAN", "program": "our DFT code", "energy_above_hull_meV_per_atom": 0, "magnetic_order": "none"}, "notes_on_the_results": {"notes": ["The rest of the states lies in shells that aren't named, such as most elements' outer s, or in no orbital, as between the atoms. At the conduction-band bottom it is so large that the named shells are a poor description. Most metals' empty p shells aren't projected on, so their neighbours' counts and shares take in part of that weight."]}, "run_times": {"this_property": ["Our DFT code, r²SCAN single point with density of states (38 atoms, 4×4×4 k-mesh, 648-point k-mesh for the density of states): 2.2 min on 16 vCPUs (Intel Xeon)."]}}